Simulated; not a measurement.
{"formula": "CaCu3Se3", "space_group": "R-3", "property": "relaxed structure and formation energy", "method": {"name": "r²SCAN", "program": "dft", "known_error": "On compounds other than oxides and halides in our tests, it missed measured formation enthalpies by 0.06 eV per atom and volumes by 1.6% on average. Its competing phases and elements may have used any of our builds. Put on one zero, their energies agreed within 0.13 meV per atom in nine of ten, but about one magnetic run in fifty ended in another state."}, "notes": ["A learned potential took the relaxation's first steps, and DFT finished it. No distortion of lower symmetry was looked for, except any that an order of spins or orbitals brings, so the crystal may be unstable against one.", "The hull is built from a list of measured and predicted phases of these elements, in the same method. Most of those were relaxed by a learned potential and then loosely by DFT, which in a few left the potential's cell as it was.", "In our tests the cohesive energies of 22 transition metals missed by 0.4 eV per atom on average, and a compound carries its elements' errors in proportion.", "The states at the Fermi level are averaged over about 0.1 eV.", "The formation energy is relative to fcc Ca, fcc Cu and trigonal Se.", "Our list of phases has no other structure of this formula, so none was compared."], "values": {"formation_energy_eV_per_atom": -0.753, "energy_above_hull_meV_per_atom": 47, "cohesive_energy_eV_per_atom": 3.8, "band_gap_eV": 0.0, "states_at_fermi_level_per_eV_per_atom": 0.58, "unenhanced_sommerfeld_coefficient_mJ_per_K2_per_mol_of_atoms": 1.36, "density_g_per_cm3": 5.48, "volume_Å3_per_atom": 20.25, "magnetic_order": "none", "dimensions_of_bonding": 3, "is_polar": false, "nearest_neighbours_Å": {"Cu–Se": 2.42, "Ca–Se": 2.93}, "neighbours": {"Ca": "6 Se at 2.93 Å [CaSe₆ octahedron, angles 86 to 94°]", "Cu": "4 Se at 2.42 to 2.48 Å and 3 Cu (2 at 2.83 and 1 at 2.91 Å) [CuSe₄ tetrahedron]", "Se": "4 Cu at 2.42 to 2.48 Å and 2 Ca at 2.93 Å"}, "shortest_distances_of_other_pairs_Å": {"Ca–Cu": 3.43, "Ca–Ca": 3.99}, "lowest_mixture_of_other_formulas": [{"formula": "Cu3Se2", "space_group": "P-42_1m", "share_of_atoms": 0.714, "formation_energy_eV_per_atom": -0.191, "structure_is_from": "the Materials Project"}, {"formula": "CaSe", "space_group": "Fm-3m", "share_of_atoms": 0.286, "formation_energy_eV_per_atom": -2.324, "structure_is_from": "the Materials Project"}], "energy_above_that_mixture_meV_per_atom": 47}, "structure": {"cell": {"a": 6.907, "c": 20.586}, "sites": [["Ca", "6c", 0, 0, 0.1663], ["Cu", "18f", 0.0017, 0.342, 0.6257], ["Se", "18f", 0.0011, 0.3283, 0.413]], "relaxed_in": "r²SCAN", "before_relaxation": {"source": "a calculated one from the Alexandria database", "space_group": "R-3", "cell": {"a": 6.963, "c": 20.689}, "sites": [["Ca", "6c", 0, 0, 0.1663], ["Cu", "18f", 0.0019, 0.344, 0.6259], ["Se", "18f", 0.0012, 0.3271, 0.4135]]}}, "notes_on_the_results": {"notes": ["Through its 6 Se, Ca shares edges with 3 Ca and 6 Cu, and corners with 12 Cu. Through its 4 Se, Cu shares edges with 2 Ca and 3 Cu, and corners with 4 Ca and 6 Cu (Cu–Se–Cu 108 to 113°).", "The relaxed crystal is itself among the listed phases, one from Alexandria.", "No lower state came from starting with parallel or opposed spins."]}, "run_times": {"relaxation_and_ground_state": ["The learned potential PET-MAD, first guess at the structure, which DFT may not use (14 atoms): 10 s on 4 vCPUs (Intel Xeon).", "r²SCAN single point, 10 runs: from 11 s (14 atoms, 128 k-points, light settings) to 2.8 min (14 atoms, 5×5×5 k-mesh, spin-polarised, light settings) on 4 vCPUs, summing to 7.8 min.", "r²SCAN single point, 2 runs (14 atoms): 8 s (7×7×7 k-mesh) and 9 s (5×5×5 k-mesh, spin-polarised, light settings) on 16 vCPUs.", "r²SCAN relaxation (14 atoms, 196 k-points, 6 steps): 22 s on 16 vCPUs (Intel Xeon).", "r²SCAN single point with band energies (14 atoms, 196 k-points, bands at 138 k-points): 72 s on 4 vCPUs (Intel Xeon 6975P-C).", "Together these used 47 vCPU-minutes."]}}